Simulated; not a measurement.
{"formula": "YNiCuSn", "space_group": "F-43m", "property": "relaxed structure and formation energy", "method": {"name": "r²SCAN", "program": "dft", "known_error": "On alloys and other crystals with few anions or none in our tests, it missed measured formation enthalpies by 0.05 eV per atom and volumes by 1.5% on average. Its competing phases and elements may have used any of our builds. Put on one zero, their energies agreed within 0.13 meV per atom in nine of ten, but about one magnetic run in fifty ended in another state."}, "notes": ["A learned potential took the relaxation's first steps, and DFT finished it. No distortion of lower symmetry was looked for, except any that an order of spins or orbitals brings, so the crystal may be unstable against one.", "The values with spin–orbit coupling rest on a further run, with no atom moved. All the others leave it out.", "The hull is built from a list of measured and predicted phases of these elements, in the same method. Most of those were relaxed by a learned potential and then loosely by DFT, which in a few left the potential's cell as it was.", "In our tests the cohesive energies of 22 transition metals missed by 0.4 eV per atom on average, and a compound carries its elements' errors in proportion.", "The states at the Fermi level are averaged over about 0.1 eV.", "The formation energy is relative to hcp Y (ferromagnetic in r²SCAN, unlike the real metal; the moments lower that metal by about 40 meV per Y atom), ferromagnetic fcc Ni, fcc Cu and grey Sn.", "Our list of phases has no other structure of this formula, so none was compared.", "r²SCAN puts grey tin, the reference for Sn, about 0.1 eV per atom too far below white tin, the metal (against the real difference in Mehl et al., arXiv:2010.07168). So a metal's formation energy can be about 0.1 eV too high for each Sn atom, as our fit to measured intermetallics also finds, with a wide scatter. That changes its energy above the hull only where elemental Sn is a competing phase."], "values": {"formation_energy_eV_per_atom": -0.41, "energy_above_hull_meV_per_atom": 122, "cohesive_energy_eV_per_atom": 4.39, "band_gap_eV": 0.0, "states_at_fermi_level_per_eV_per_atom": 0.39, "unenhanced_sommerfeld_coefficient_mJ_per_K2_per_mol_of_atoms": 0.92, "density_g_per_cm3": 7.94, "volume_Å3_per_atom": 17.24, "magnetic_order": "none", "formation_energy_with_spin_orbit_eV_per_atom": -0.409, "band_gap_with_spin_orbit_eV": 0.0, "states_at_fermi_level_with_spin_orbit_per_eV_per_atom": 0.39, "dimensions_of_bonding": 3, "is_polar": false, "nearest_neighbours_Å": {"Cu–Sn": 2.82, "Ni–Sn": 2.82, "Y–Ni": 2.82}, "neighbours": {"Y": "4 Ni at 2.82 Å, 4 Cu at 2.82 Å and 6 Sn at 3.25 Å", "Ni": "4 Sn at 2.82 Å, 4 Y at 2.82 Å and 6 Cu at 3.25 Å", "Cu": "4 Sn at 2.82 Å, 4 Y at 2.82 Å and 6 Ni at 3.25 Å", "Sn": "4 Ni at 2.82 Å, 4 Cu at 2.82 Å and 6 Y at 3.25 Å"}, "lowest_mixture_of_other_formulas": [{"formula": "YNiSn", "space_group": "Pnma", "share_of_atoms": 0.75, "formation_energy_eV_per_atom": -0.708, "structure_is_from": "the Materials Project"}, {"formula": "Cu", "share_of_atoms": 0.25}], "energy_above_that_mixture_meV_per_atom": 122}, "structure": {"cell": {"a": 6.51}, "sites": [["Y", "4a", 0, 0, 0], ["Ni", "4c", 0.25, 0.25, 0.25], ["Cu", "4d", 0.75, 0.75, 0.75], ["Sn", "4b", 0.5, 0.5, 0.5]], "relaxed_in": "r²SCAN", "before_relaxation": {"source": "a calculated one from the Open Quantum Materials Database", "space_group": "F-43m", "cell": {"a": 6.567}, "sites": [["Y", "4a", 0, 0, 0], ["Ni", "4c", 0.25, 0.25, 0.25], ["Cu", "4d", 0.75, 0.75, 0.75], ["Sn", "4b", 0.5, 0.5, 0.5]]}}, "notes_on_the_results": {"notes": ["No lower state came from starting with parallel or opposed spins."]}, "run_times": {"relaxation_and_ground_state": ["The learned potential PET-OMat, first guess at the structure, which DFT may not use (4 atoms): 8 s on 4 vCPUs (AMD EPYC).", "r²SCAN single point, 7 runs: from 4 s (4 atoms, 8×8×8 k-mesh, light settings) to 19 s (8 atoms, 256 k-points, spin-polarised, light settings) on 4 vCPUs (AMD EPYC), summing to 67 s.", "r²SCAN relaxation, 2 runs (4 atoms): 8 s (8×8×8 k-mesh, 4 steps) and 13 s (15×15×15 k-mesh, 2 steps) on 4 vCPUs (AMD EPYC).", "r²SCAN single point with band energies (4 atoms, 9×9×9 k-mesh, bands at 108 k-points): 10 s on 4 vCPUs (AMD EPYC).", "r²SCAN single point with density of states (4 atoms, 2,000 k-points): 10 s on 4 vCPUs (AMD EPYC).", "r²SCAN+SOC single point with density of states (4 atoms, 2,000 k-points): 12 s on 16 vCPUs (AMD EPYC).", "Together these used 11 vCPU-minutes."]}}